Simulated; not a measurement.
{"formula": "CaMg(CO3)2", "space_group": "R-3", "property": "dielectric response", "method": {"name": "r²SCAN perturbation theory, at 0 K", "program": "dft", "known_error": "In our tests against measurements, in r²SCAN, electronic permittivities of main-group and closed-shell compounds were typically 4% too high (65 crystals), and static ones under 20 were 4% off (85, mostly measured at room temperature)."}, "notes": ["The indices and the reflectance, at normal incidence, hold well below the gap and above the vibrations, and the polarisability is by Clausius and Mossotti's relation. A single permittivity is a mean over directions, and the single index and the reflectance follow from the mean electronic permittivity. The principal indices are listed lowest first, and the birefringence is their spread.", "Tensors have x along a and y in the plane of a and b, and a Born tensor is that of the atom at its site's listed position, with a row for each direction of the field.", "The listed frequencies are harmonic, at Γ and transverse, with each degenerate set given once. Stability away from Γ wasn't calculated.", "The remaining notes are on the crystal's structure and ground state.", "The gap in r²SCAN is typically 20 to 30% too narrow, by our tests."], "values": {"static_permittivity": 7.48, "electronic_permittivity": 2.66, "ionic_permittivity": 4.82, "refractive_index": 1.63, "principal_refractive_indices": [1.513, 1.685, 1.685], "birefringence": 0.172, "reflectance_below_the_gap": 0.057, "electronic_polarisability_Å3_per_formula_unit": 9.04, "static_permittivity_tensor": [[8.03, 0, 0], [0, 8.03, 0], [0, 0, 6.38]], "electronic_permittivity_tensor": [[2.84, 0, 0], [0, 2.84, 0], [0, 0, 2.29]], "born_charges_e": [{"site": "Ca", "mean": 2.45, "tensor": [[2.47, 0.19, 0], [-0.19, 2.47, 0], [0, 0, 2.41]]}, {"site": "Mg", "mean": 2.25, "tensor": [[2.34, -0.24, 0], [0.24, 2.34, 0], [0, 0, 2.08]]}, {"site": "C", "mean": 2.22, "tensor": [[3.12, -0.07, 0], [0.07, 3.12, 0], [0, 0, 0.42]]}, {"site": "O", "mean": -1.52, "tensor": [[-1.45, 0.52, 0.19], [0.45, -2.23, 0], [0.14, 0.05, -0.89]]}], "infrared_active_frequencies_cm-1": [152, 154, 259, 317, 356, 368, 726, 863, 1105, 1431], "permittivity_that_each_adds": [1.39, 0.89, 0.46, 0.18, 1.19, 0.26, 0.01, 0.04, 0.0, 0.41], "other_optical_frequencies_cm-1": [182, 231, 307, 346, 723, 870, 1105, 1453], "highest_polar_longitudinal_frequency_cm-1": 1585}, "measured": ["Measured: highest zone-centre phonon 1441 cm⁻¹ (295 K, Raman).", "Measured: refractive index 1.6 (dolomite, average index).", "Measured: refractive index 1.622 (dolomite, single crystal, at 589 nm, mean of principal indices).", "Measured: refractive index 1.62 (dolomite, single value for birefringent mineral).", "Measured: size of the birefringence 0.18 (dolomite, single crystal).", "Measured: size of the birefringence 0.179 (dolomite, at 589 nm, uniaxial negative).", "Measured: size of the birefringence 0.177 (dolomite).", "Measured: static permittivity 6.8 (dolomite).", "Measured: static permittivity 8 (dolomite)."], "structure": {"cell": {"a": 4.81, "c": 15.938}, "sites": [["Ca", "3a", 0, 0, 0], ["Mg", "3b", 0, 0, 0.5], ["C", "6c", 0, 0, 0.2427], ["O", "18f", 0.0344, 0.2827, 0.2437]], "relaxed_in": "r²SCAN", "starting_structure": "a measured one from the Crystallography Open Database"}, "ground_state": {"method": "r²SCAN", "program": "dft", "energy_above_hull_meV_per_atom": 0, "magnetic_order": "none"}, "notes_on_the_results": {"notes": ["Of the 4.82 that the ions add to the mean permittivity, 1.39 comes from the vibration at 152 cm⁻¹ (kinetic energy 60% O and 36% Ca), 1.19 from that at 356 cm⁻¹ (63% Mg and 31% O) and 0.89 from that at 154 cm⁻¹ (69% O and 26% Ca). The polar vibrations' mean frequency, weighted by what each adds and taken over inverse squares, is 202 cm⁻¹.", "The lowest optical vibration's kinetic energy is 60% O and 36% Ca, and the highest one's 74% C and 26% O.", "The structure's symmetry forbids piezoelectricity."]}, "run_times": {"this_property": ["r²SCAN DFPT Γ-point phonons, permittivity and Born charges with their ground state (10 atoms, 98 k-points): 61 s on 16 vCPUs (Intel Xeon)."]}}